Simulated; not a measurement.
{"formula": "Sr4Ti3O10", "space_group": "I4/mmm", "property": "electric field gradients and quadrupole couplings", "method": {"name": "r²SCAN", "program": "dft", "known_error": "In our tests on 74 crystals, 83 quadrupole couplings of various elements lay typically 10% from the measured ones, and within 25% four times in five, though small ones can be far off."}, "notes": ["The gradients are for atoms at rest. Vzz is the tensor's principal value of largest size. A coupling is the size of eQVzz/h, for the isotope's tabulated quadrupole moment Q (Stone, IAEA, INDC(NDS)-0833, 2021). A site's number counts its element's sites in the structure's order.", "The remaining notes are on the crystal's structure and ground state.", "The gap in r²SCAN is typically 20 to 30% too narrow, by our tests."], "values": {"sites": {"Sr1": {"Vzz_1e21_V_per_m2": -4.65, "asymmetry": 0.0, "isotope": "87Sr", "quadrupole_coupling_size_MHz": 34.3, "highest_NQR_line_MHz": 5.72}, "Sr2": {"Vzz_1e21_V_per_m2": 0.77, "asymmetry": 0.0, "isotope": "87Sr", "quadrupole_coupling_size_MHz": 5.69, "highest_NQR_line_MHz": 0.948}, "Ti1": {"Vzz_1e21_V_per_m2": -0.27, "asymmetry": 0.0, "Vzz_axis": "along c (towards a neighbouring O)", "isotope": "49Ti", "quadrupole_coupling_size_MHz": 1.64, "highest_NQR_line_MHz": 0.351}, "Ti2": {"Vzz_1e21_V_per_m2": -0.55, "asymmetry": 0.0, "Vzz_axis": "along c (towards a neighbouring O)", "isotope": "49Ti", "quadrupole_coupling_size_MHz": 3.31, "highest_NQR_line_MHz": 0.71}, "O1": {"Vzz_1e21_V_per_m2": 1.57, "asymmetry": 0.25, "isotope": "17O", "quadrupole_coupling_size_MHz": 0.972, "highest_NQR_line_MHz": 0.288}, "O2": {"Vzz_1e21_V_per_m2": 1.59, "asymmetry": 0.0, "isotope": "17O", "quadrupole_coupling_size_MHz": 0.983, "highest_NQR_line_MHz": 0.295}, "O3": {"Vzz_1e21_V_per_m2": -0.56, "asymmetry": 0.0, "isotope": "17O", "quadrupole_coupling_size_MHz": 0.344, "highest_NQR_line_MHz": 0.103}, "O4": {"Vzz_1e21_V_per_m2": 1.6, "asymmetry": 0.46, "isotope": "17O", "quadrupole_coupling_size_MHz": 0.993, "highest_NQR_line_MHz": 0.287}}}, "structure": {"cell": {"a": 3.905, "c": 28.146}, "sites": [["Sr", "4e", 0, 0, 0.2976], ["Sr", "4e", 0, 0, 0.4315], ["Ti", "2a", 0, 0, 0], ["Ti", "4e", 0, 0, 0.1401], ["O", "4c", 0, 0.5, 0], ["O", "4e", 0, 0, 0.0694], ["O", "4e", 0, 0, 0.2093], ["O", "8g", 0, 0.5, 0.1389]], "relaxed_in": "r²SCAN", "starting_structure": "a calculated one from the Materials Project"}, "ground_state": {"method": "r²SCAN", "program": "dft", "energy_above_hull_meV_per_atom": 0, "magnetic_order": "none"}, "run_times": {"this_property": ["r²SCAN single point with electric field gradients (17 atoms, 200 k-points): 8 s on 4 vCPUs (AMD EPYC)."]}}